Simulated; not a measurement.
{"material": "amorphous As₄₃Te₃₂Se₂₅", "family": "infrared chalcogenide glasses", "design": {"base": "As", "second": "Se", "second_percent": 25, "third": "Te", "third_percent": 32, "fourth": null, "fourth_percent": 0}, "nominal_atomic_percent": {"As": 43.0, "Se": 25.0, "Te": 32.0}, "method": "One cell of this glass, which learned potentials quenched from the melt and DFT then relaxed. One cell's values scatter about the glass's. The melts were cooled under a load, which was chosen to bring six trial glasses near their measured densities. So fast a quench leaves more disorder than a real glass has, and the composition may really crystallise or unmix. VASP then calculated the cells in r²SCAN+rVV10 at one k-point, without spin. A cell counts as relaxed if no force is over 0.15 eV/Å. A learned potential proposes how the ions follow a strain or a field, and directions in which it slides are pinned. That can leave one cell's modulus a fifth too high. The moduli are Voigt's averages, an upper bound. Neighbours are counted within 0.4 Å of the sum of their covalent radii but not across four-membered rings, and their means are over the atoms. The mean bond length averages each kind of bond's median. The formation energy is from the elements' crystals and molecules, whose runs had their own cutoff and k-meshes, with no correction. The electrons' responses are plain r²SCAN's. The spectrum is of independent electrons on a finer mesh, with the empty bands raised by HSE06's shift. Tauc's line is fitted where α is 100,000 to 400,000 per cm. The index is at 1550 nm, from that spectrum alone. The index leaves out the defects' absorption, below the Tauc gap or under 0.25 eV in r²SCAN. A nearly gapless cell's index can be a fifth from the others'.", "check_against_measurements": {"summary": "Against measurements on chalcogenide films and glasses, this method's mean error, and its root-mean-square error in a change, were: density 3% low and 4% (32 cases, and 1 with no value); Young's modulus 14% low and 20% (32 cases); index 7% high and 11% (18 cases); dielectric constant κ 4% high and 24% (8 cases, and 2 with no value); Tauc gap 22% low and 29% (27 cases). Over amorphous materials of all sorts, they were 1% high and 2% for 50 bond lengths, and 1% high and 13% for 53 coordination numbers. Between like materials the Tauc gap did no better than predicting no change. There were too few cases to judge dielectric constant κ. No formation energy or thermal conductivity was compared.", "properties": {"density": {"bar": "met", "least_change_taken_as_resolved": "10%"}, "Young's modulus": {"bar": "missed, with an error in a change of 20%, against a bar of 13% and 44% for predicting no change", "least_change_taken_as_resolved": "22%"}, "refractive index": {"bar": "missed, with an error in a change of 11%, against a bar of 3.5% and 22% for predicting no change", "least_change_taken_as_resolved": "13%"}, "mean bond length": {"bar": "missed, with an error in a change of 2.7% among films, against a bar of 2% and 22% for predicting no change", "least_change_taken_as_resolved": "4%"}, "mean coordination number": {"bar": "missed, with an error in a change of 13% (15% among films), against a bar of 10% and 69% for predicting no change", "least_change_taken_as_resolved": "17%"}}, "failed": {"Tauc gap, between like materials": "an error in a change of 29%, against a bar of 9% and 24% for predicting no change"}}, "atoms_in_the_cell": {"As": 42, "Se": 25, "Te": 32}, "density_g_per_cm3": 5.037, "youngs_modulus_gpa": 17.409, "mean_coordination": 2.465, "mean_bond_length_angstrom": 2.56, "formation_energy_ev_per_atom": 0.06, "refractive_index": 4.006, "tauc_gap_ev": 0.763, "bulk_modulus_gpa": 15.594, "shear_modulus_gpa": 6.625, "hse06_gap_between_levels_at_gamma_ev": 0.504, "failures": ["It gave no response to a field. Its ε∞ was very uneven or far too large, as a level in the gap can make it, and is left out."], "structure_from_the_learned_potential": {"cubic_cell_side_angstrom": 14.478, "positions_angstrom": {"As": [[6.075, 8.524, 1.883], [14.205, 7.136, 7.629], [13.778, 3.732, 6.062], [10.604, 5.549, 13.809], [5.913, 13.772, 13.949], [8.957, 12.112, 3.943], [10.844, 5.994, 2.508], [0.47, 12.422, 11.061], [8.377, 6.126, 8.717], [2.561, 3.58, 4.35], [4.036, 4.973, 2.864], [5.768, 6.037, 13.72], [3.011, 5.728, 9.786], [13.713, 12.216, 2.456], [5.735, 11.907, 5.531], [5.135, 8.313, 4.185], [5.332, 6.742, 9.721], [1.474, 1.95, 2.293], [12.452, 4.521, 10.372], [7.625, 7.483, 6.784], [4.201, 2.087, 9.157], [7.168, 0.508, 7.74], [3.442, 0.552, 1.826], [8.992, 7.538, 3.133], [13.806, 1.148, 11.62], [12.562, 2.044, 1.475], [12.864, 6.397, 13.138], [3.028, 7.258, 3.191], [9.078, 13.593, 6.984], [6.903, 13.855, 9.95], [6.276, 2.817, 0.824], [6.208, 3.6, 8.96], [0.235, 9.33, 3.684], [13.236, 10.11, 5.525], [12.996, 9.878, 1.949], [10.427, 14.059, 14.269], [11.137, 8.117, 8.136], [11.549, 11.497, 8.448], [12.053, 7.906, 10.42], [4.088, 2.073, 14.42], [7.302, 10.878, 0.304], [12.704, 13.39, 11.466]], "Se": [[9.286, 11.431, 1.611], [12.45, 12.807, 13.79], [1.314, 0.139, 10.584], [6.757, 6.257, 1.417], [12.451, 12.136, 4.544], [4.934, 0.478, 10.786], [6.949, 13.473, 4.141], [13.337, 13.023, 8.216], [3.309, 3.576, 10.869], [0.087, 0.965, 0.575], [5.569, 12.216, 1.291], [8.082, 10.25, 5.112], [0.449, 4.852, 4.26], [7.564, 12.422, 12.855], [8.233, 2.304, 8.979], [14.411, 7.754, 9.931], [1.342, 11.43, 3.286], [4.286, 10.574, 4.032], [10.59, 5.806, 7.749], [13.786, 4.318, 12.376], [7.524, 0.816, 0.522], [9.882, 13.079, 9.196], [5.324, 7.704, 7.517], [6.923, 3.99, 13.211], [0.291, 4.807, 7.995]], "Te": [[3.593, 4.989, 6.361], [3.489, 11.957, 8.406], [11.235, 2.051, 13.658], [2.999, 4.402, 0.507], [7.571, 5.843, 4.684], [3.714, 11.359, 12.716], [10.408, 8.757, 4.941], [10.927, 0.836, 6.097], [9.719, 8.069, 13.879], [11.715, 10.494, 10.929], [8.932, 8.554, 9.602], [9.45, 3.138, 5.478], [7.361, 7.936, 12.487], [9.801, 3.545, 2.738], [0.491, 10.8, 7.425], [3.89, 13.741, 6.235], [12.318, 6.589, 4.573], [0.878, 1.619, 6.474], [6.11, 11.476, 9.074], [4.769, 1.481, 3.854], [11.023, 0.029, 2.307], [12.423, 1.999, 9.565], [14.184, 6.549, 0.89], [3.596, 8.531, 0.925], [0.185, 9.248, 0.02], [2.706, 6.958, 12.13], [5.967, 3.591, 6.344], [1.291, 12.191, 13.626], [9.969, 4.688, 11.434], [1.926, 8.285, 6.806], [0.115, 0.556, 4.089], [4.194, 8.95, 10.888]]}}, "structure_relaxed_by_dft": {"cubic_cell_side_angstrom": 14.477, "positions_angstrom": {"As": [[6.268, 8.432, 1.769], [14.067, 7.102, 7.689], [13.798, 3.677, 6.015], [10.446, 5.589, 13.854], [6.258, 13.71, 13.559], [8.97, 12.181, 3.882], [10.823, 5.814, 2.625], [0.783, 12.541, 10.926], [8.179, 6.331, 8.801], [2.679, 3.761, 4.454], [4.245, 4.932, 2.847], [5.623, 5.887, 13.701], [2.785, 5.764, 9.77], [13.879, 12.289, 2.511], [5.673, 11.854, 5.377], [5.289, 8.344, 4.081], [4.806, 7.409, 9.821], [1.531, 1.798, 2.531], [12.318, 4.519, 10.421], [7.531, 7.663, 6.836], [4.257, 2.143, 9.223], [7.159, 0.668, 7.823], [3.555, 0.447, 2.147], [8.93, 7.429, 3.121], [13.965, 1.232, 11.685], [12.684, 1.996, 1.479], [12.704, 6.481, 13.18], [3.205, 7.21, 3.132], [9.038, 13.673, 7.061], [6.909, 13.925, 9.977], [6.372, 2.668, 0.795], [6.211, 3.693, 9.34], [0.322, 9.31, 3.639], [13.234, 10.035, 5.458], [13.147, 9.976, 1.865], [10.662, 13.919, 14.237], [11.067, 8.205, 8.078], [11.43, 11.517, 8.444], [11.839, 7.981, 10.41], [4.116, 1.867, 0.161], [7.48, 10.727, 0.137], [12.986, 13.406, 11.525]], "Se": [[9.32, 11.462, 1.57], [12.775, 12.738, 13.828], [1.433, 0.319, 10.453], [6.786, 6.104, 1.325], [12.411, 12.022, 4.468], [4.885, 0.455, 10.842], [6.893, 13.425, 3.982], [13.228, 13.023, 8.047], [3.261, 3.663, 10.896], [0.259, 0.936, 0.675], [5.543, 12.09, 0.757], [8.191, 10.32, 5.171], [0.482, 4.914, 4.28], [7.93, 12.229, 12.685], [8.264, 2.441, 9.086], [14.214, 7.589, 10.028], [1.43, 11.438, 3.443], [4.407, 10.595, 3.706], [10.338, 5.888, 7.751], [13.651, 4.397, 12.437], [7.662, 0.678, 0.476], [9.854, 13.163, 9.27], [5.234, 8.072, 7.466], [6.768, 3.799, 13.155], [0.126, 4.757, 8.032]], "Te": [[3.631, 5.319, 6.389], [3.548, 11.865, 8.44], [11.439, 1.932, 13.646], [2.997, 4.226, 0.616], [7.429, 5.936, 4.721], [4.1, 10.831, 12.443], [10.392, 8.77, 4.813], [10.884, 0.944, 6.246], [9.44, 8.068, 13.813], [11.753, 10.579, 10.925], [8.869, 8.765, 9.557], [9.313, 3.128, 5.516], [7.18, 7.686, 12.282], [9.751, 3.427, 2.789], [0.318, 10.852, 7.478], [3.87, 13.699, 6.132], [12.11, 6.252, 4.849], [1.038, 1.683, 6.551], [6.214, 11.549, 8.976], [4.732, 1.519, 4.242], [11.11, 14.442, 2.288], [12.35, 1.968, 9.738], [14.054, 6.635, 0.936], [3.748, 8.444, 0.84], [0.396, 9.156, 0.007], [2.706, 6.938, 12.15], [5.964, 3.81, 6.705], [1.792, 12.077, 13.387], [9.847, 4.676, 11.511], [1.804, 8.232, 6.909], [0.135, 0.432, 4.297], [2.896, 9.249, 10.32]]}}, "run_times": ["melt and quench on a learned NEP in LAMMPS, and an anneal on PET-MAD-S 1.6, 6 runs (97 to 101 atoms): 673 to 847 s each on 4 vCPUs (Intel Xeon).", "r²SCAN+rVV10 relaxation in VASP, 6 runs (97 to 101 atoms): 513 to 1,456 s each on 16 vCPUs (AMD EPYC, Intel Xeon).", "r²SCAN response to a field in VASP, with no result: 62 s on 16 vCPUs (Intel Xeon).", "r²SCAN+rVV10 elastic constants in VASP, 6 runs (97 to 101 atoms): 599 to 1,337 s each on 16 vCPUs (AMD EPYC, Intel Xeon).", "HSE06 levels in VASP, 4 runs (97 to 101 atoms): 156 to 240 s each on 16 vCPUs (AMD EPYC, Intel Xeon).", "r²SCAN optical spectrum in VASP, 4 runs (97 to 101 atoms): 420 to 562 s each on 16 vCPUs (AMD EPYC, Intel Xeon).", "r²SCAN response to a field in VASP, 3 runs (99 to 101 atoms): 3,053 to 7,037 s each on 16 vCPUs (AMD EPYC, Intel Xeon).", "r²SCAN+rVV10 force constants in VASP, 3 runs (99 to 101 atoms): 534 to 616 s each on 16 vCPUs (AMD EPYC, Intel Xeon)."]}